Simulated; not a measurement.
{"formula": "Ta3NbFe8", "space_group": "R3m", "property": "Bader charges", "method": {"name": "r²SCAN, with Bader's analysis of the density", "program": "our DFT code", "known_error": "In our tests on over 100 crystals, our DFT code's and VASP's mean charges of an element differed by 0.01 e in the median, and by about 0.3 e at most, in perchlorates, where our DFT code's match a calculation with all the electrons."}, "notes": ["A Bader charge is not an oxidation state: in a salt it's usually smaller, and in an alloy it also counts how the atoms share the space.", "Our own script averages the atoms' charges, and gives any maximum of the density on a bond between two like atoms of a non-metal or metalloid to those atoms.", "Electrons between the atoms, as in an electride, count as an atom's unless the density has a maximum there.", "The values leave out spin–orbit coupling.", "The remaining notes are on the crystal's structure and ground state.", "r²SCAN puts the magnetic metals Cr, Fe and Co too low in energy beside many of their compounds, so one that has been made can seem unstable, most of all where that element is among its competing phases.", "r²SCAN can give a metal moments that are too large, or that the real one lacks, and can choose the wrong order."], "structure": {"cell": {"a": 4.854, "c": 23.778}, "sites": [["Ta", "3a", 0, 0, 0], ["Ta", "3a", 0, 0, 0.1254], ["Ta", "3a", 0, 0, 0.501], ["Nb", "3a", 0, 0, 0.6255], ["Fe", "3a", 0, 0, 0.3129], ["Fe", "3a", 0, 0, 0.813], ["Fe", "9b", 0.1665, 0.8335, 0.3967], ["Fe", "9b", 0.1669, 0.8331, 0.896]], "relaxed_in": "r²SCAN", "starting_structure": "a guess, made by putting other elements into another crystal's structure, and relaxing or resizing it with learned potentials"}, "values": {"mean_charges_e": {"Ta": 0.81, "Nb": 0.85, "Fe": -0.41}, "mean_basin_volumes_Å3": {"Ta": 15.4, "Nb": 14.7, "Fe": 12.6}}, "ground_state": {"method": "r²SCAN", "program": "our DFT code", "energy_above_hull_meV_per_atom": 4, "magnetic_order": "ferromagnetic"}, "run_times": {"this_property": ["Our DFT code, r²SCAN single point with Bader charges (12 atoms, 784 k-points, spin-polarised): 78 s on 16 vCPUs (AMD EPYC)."]}}